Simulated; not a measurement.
{"formula": "PtAl2", "space_group": "Fm-3m", "property": "lattice thermal conductivity", "of": {"temperature_K": 600}, "method": {"name": "the phonons' Boltzmann equation with three-phonon, four-phonon and isotope scattering but none by electrons, and wave-like tunnelling between branches, on forces from r²SCAN", "program": "The DFT code, phono3py 4.13 and FourPhonon 1.3, with our own scripts for the force constants", "known_error": "In our test on six metals, against the lattice's part in published calculations that have the electrons' scattering, three came within 15% and three were about 2 to 4 times too high, and four carbides and nitrides that we checked for their high values were 4 to 9 times too high."}, "notes": ["The conductivity is a mean over directions, for the perfect lattice as it is at 0 K, whether or not that survives to this temperature.", "The force constants were fitted to the forces in 70 randomly displaced supercells, without the long-range forces of Born charges, which need a gap.", "In r²SCAN the crystal has no gap, or one of under 0.1 eV. Heat that electrons carry, which is most of a good metal's, is left out, and so is their scattering of phonons. In our test, InAs, InSb and black phosphorus, whose calculated gaps are under 0.1 eV, came within 13% of their measured conductivities. Cu, TiC and θ-TaN came within 15% of the lattice's part in published calculations that have that scattering, but W was 4 times as high. Al was about 2 to 3.5 times as high as published even without it.", "The strongest bonds set the cubic forces' share, which says little of a loosely held atom.", "The carriers' medians are weighted by the heat that each mode carries, and that of the free path needn't be the product of the other two. These medians follow whichever modes still carry the heat, so more scattering can raise them.", "Branches are counted from the lowest at each wavevector.", "The phonons' mesh has 4,913 wavevectors, and a listed mode's share of the heat is that of all its equivalent wavevectors together. The modes nearest Γ also stand for the longer waves that the mesh misses, so their shares, and those of the lowest frequencies, depend on the mesh. The four-phonon rates are sampled at random, so the lifetime and share of a mode that is scattered mostly that way can be far off.", "Tunnelling between branches is in the conductivity, and is left out of the shares of the heat and of the medians. Tunnelling isn't calculated again for any figure in grains, with one isotope or without four-phonon scattering.", "The grains' walls are taken to scatter every phonon.", "The heat capacity and the diffusivity too are the vibrations' alone.", "The supercells' electrons are smeared by 0.2 eV, which weakens any anomaly that comes from the Fermi surface.", "Wavevectors q are in the reciprocal axes of the conventional cell.", "The values leave out spin–orbit coupling."], "caution": "Some of these results are doubtful; see the notes after them.", "structure": {"cell": {"a": 5.904}, "sites": [["Pt", "4a", 0, 0, 0], ["Al", "8c", 0.25, 0.25, 0.25]], "relaxed_in": "r²SCAN", "starting_structure": "a measured one from the Crystallography Open Database"}, "values": {"conductivity_W_per_m_K": 9.6, "isotopically_pure_conductivity_W_per_m_K": 9.6, "conductivity_in_100_nm_grains_W_per_m_K": 6.9, "lattice_thermal_diffusivity_mm2_per_s": 4.1, "isochoric_heat_capacity_MJ_per_m3_K": 2.36, "heat_carriers": {"median_free_path_nm": 23, "median_speed_km_per_s": 2.0, "median_lifetime_ps": 11, "percent_of_heat_capacity_that_carries_half_the_heat": 4.3}, "frequency_below_which_heat_is_carried_cm-1": {"50%": 76, "90%": 253}, "percent_of_heat_by_frequency_cm-1": {"0 to 50": 26, "50 to 100": 51, "100 to 150": 10, "150 to 200": 0, "200 to 250": 3, "250 to 300": 9, "over 300": 1}, "percent_of_heat_by_branch": {"1": 21, "2": 32, "3": 33, "4": 1, "5": 2, "6": 4, "7 to 9": 6}, "modes_that_carry_the_most_heat": [{"branch": 3, "at": "q = (1/17, 1/17, 1/17)", "equivalent_wavevectors": 8, "frequency_cm-1": 29, "speed_km_per_s": 5.0, "lifetime_ps": 94, "percent_of_heat": 5.9}, {"branch": 3, "at": "q = (2/17, 0, 0)", "equivalent_wavevectors": 6, "frequency_cm-1": 32, "speed_km_per_s": 4.6, "lifetime_ps": 91, "percent_of_heat": 3.5}, {"branch": 3, "at": "q = (3/17, 1/17, 1/17)", "equivalent_wavevectors": 24, "frequency_cm-1": 53, "speed_km_per_s": 4.3, "lifetime_ps": 25, "percent_of_heat": 2.6}, {"branch": 3, "at": "q = (2/17, 2/17, 0)", "equivalent_wavevectors": 12, "frequency_cm-1": 46, "speed_km_per_s": 4.6, "lifetime_ps": 35, "percent_of_heat": 2.2}, {"branch": 3, "at": "q = (3/17, 3/17, 1/17)", "equivalent_wavevectors": 24, "frequency_cm-1": 68, "speed_km_per_s": 3.9, "lifetime_ps": 21, "percent_of_heat": 1.6}, {"branch": 3, "at": "q = (4/17, 2/17, 0)", "equivalent_wavevectors": 24, "frequency_cm-1": 69, "speed_km_per_s": 3.9, "lifetime_ps": 22, "percent_of_heat": 1.6}, {"branch": 3, "at": "q = (5/17, 1/17, 1/17)", "equivalent_wavevectors": 24, "frequency_cm-1": 76, "speed_km_per_s": 3.5, "lifetime_ps": 25, "percent_of_heat": 1.5}, {"branch": 3, "at": "q = (5/17, 3/17, 1/17)", "equivalent_wavevectors": 48, "frequency_cm-1": 86, "speed_km_per_s": 3.2, "lifetime_ps": 14, "percent_of_heat": 1.4}], "heat_capacity_weighted_anharmonic_linewidth_percent_of_frequency": 1.6, "cubic_forces_at_classical_thermal_displacements_percent_of_harmonic": 29, "four_phonon_percent_of_heat_carrying_phonons_scattering": 26, "tunnelling_percent_of_conductivity": 2}, "ground_state": {"method": "r²SCAN", "program": "dft", "energy_above_hull_meV_per_atom": 0, "magnetic_order": "none"}, "notes_on_the_results": {"notes": ["Its phonons live so long that scattering by electrons, which is left out, may well dominate. So the conductivity may be several times too high, and fall too fast with temperature.", "The conductivity would be 45% higher without four-phonon scattering, and 3% lower in the relaxation-time approximation.", "Our own correction for the longest sound waves, which phono3py's mesh samples poorly, gives 6% of the conductivity.", "A separate calculation of its harmonic spectrum, by frozen waves, found no imaginary mode at its own wavevectors."]}, "run_times": {"this_property": ["Drawing of randomly displaced supercells: 1 s on 4 vCPUs (AMD EPYC).", "r²SCAN single point, 74 runs: from 5 s (18 atoms, 60 k-points) to 28 s (30 atoms, 48 k-points) on 16 vCPUs, summing to 13 min.", "phono3py and FourPhonon, phonon Boltzmann transport with three-phonon scattering and randomly sampled four-phonon processes, after a fit of force constants to given forces (3 atoms, 4,913 three-phonon q-points): 96 s on 16 vCPUs (Intel Xeon).", "Together these used 4.0 vCPU-hours."]}}